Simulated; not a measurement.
{"formula": "V14WRu", "space_group": "Cmmm", "property": "electric field gradients and quadrupole couplings", "method": {"name": "r²SCAN", "program": "dft", "known_error": "In our tests on 74 crystals, none a known magnet or with a U, 83 quadrupole couplings lay typically 10% from the measured ones, but small ones can be far off, and in four salts with nearly degenerate d orbitals Fe's Mössbauer splittings were mostly 1.6 to 3 times too large."}, "notes": ["Spin–orbit coupling is left out, which can move the gradients at and beside W. In our tests it moved some heavy elements' by next to nothing, and Bi's in Bi₂Se₃ by over half.", "The gradients are those of the magnetic state, whose order, uneven filling of the orbitals or slight distortion can give a site a gradient or an asymmetry that the structure's symmetry forbids. An NQR line leaves out the hyperfine field of that order, which would split it."], "caution": "Some of these results are doubtful; see the notes after them.", "values": {"sites": null}, "structure": {"cell": {"a": 5.994, "b": 8.466, "c": 8.453}, "sites": [["V", "2a", 0, 0, 0], ["V", "2b", 0.5, 0, 0], ["V", "4e", 0.25, 0.25, 0], ["V", "4f", 0.25, 0.25, 0.5], ["V", "8n", 0, 0.2514, 0.2434], ["V", "8o", 0.2486, 0, 0.2483], ["W", "2c", 0.5, 0, 0.5], ["Ru", "2d", 0, 0, 0.5]], "relaxed_in": "r²SCAN", "starting_structure": "a calculated one from the Alexandria database"}, "ground_state": {"method": "r²SCAN", "program": "dft", "energy_above_hull_meV_per_atom": 12, "magnetic_order": "antiferromagnetic", "kind_of_order_is_decided_in_this_method": false}, "notes_on_the_results": {"notes": ["The gradients are for atoms at rest. Vzz is the tensor's principal value of largest size, in 10²¹ V/m², and η its asymmetry. C_Q is the size of eQVzz/h, for ⁵¹V, which has spin 7/2 and Q = −52 mb (Stone, IAEA, INDC(NDS)-0833, 2021). A site's number counts its element's sites in the structure's order. None is given as a value, since a gradient at V didn't settle.", "The gradient at V1 didn't settle, since its Vzz of about −0.18 changes by 0.29 on a coarser mesh of k-points.", "The gradient at V2 didn't settle, since its Vzz of about −0.25 changes by 0.12 on a coarser mesh of k-points.", "The gradient at V3 didn't settle, since its Vzz of about −0.65 changes by 0.17 on a coarser mesh of k-points.", "At V4, Vzz = −1.59 at 15° to its shortest bond (to W) and η = 0.38 to 0.41, so ⁵¹V has C_Q = 2.00 MHz and its highest NQR line at 0.422 MHz. A coarser mesh of k-points changes it by 10%.", "At V5, Vzz = +1.08 at 55° to its shortest bond (to V) and η = 0.44, so ⁵¹V has C_Q = 1.36 MHz and its highest NQR line at 0.286 MHz. A coarser mesh of k-points changes it by 14%.", "At V6, Vzz = −0.85 along its bonds to V and W and η = 0.50, so ⁵¹V has C_Q = 1.07 MHz and its highest NQR line at 0.224 MHz. A coarser mesh of k-points changes it by 14%.", "By Löwdin's projections, V4's d orbitals hold 3.96 electrons, and dxy + dx²−y² − (dxz + dyz)/2 − dz² is −0.06, with z along the axis of Vzz; V5's d orbitals hold 4.02 electrons, and dxy + dx²−y² − (dxz + dyz)/2 − dz² is 0.00, with z along the axis of Vzz; V6's d orbitals hold 4.00 electrons, and dxy + dx²−y² − (dxz + dyz)/2 − dz² is −0.03, with z along the axis of Vzz. These counts move charge from anions to cations, so they compare only between sites with like neighbours, and to about 0.03 electron. A positive imbalance makes Vzz more positive, but uneven p orbitals, which aren't counted, often outweigh it.", "Vzz at other sites: W +8.27, Ru −1.52.", "At another element's site that isn't called unsure, a coarser mesh of k-points may change the gradient by up to a quarter, or by 0.04 × 10²¹ V/m² where it is small.", "The remaining notes are on the crystal's structure and ground state.", "The magnetic order is undecided, since the lowest states are too close to rank with confidence. Only some starts reach its moments, and DFT often gives such a metal moments that the real one lacks, so this one's may not be real."]}, "run_times": {"this_property": ["r²SCAN single point with electric field gradients, 2 runs (32 atoms, spin-polarised): 7.4 min (128 k-points) and 15 min (240 k-points) on 16 vCPUs (AMD EPYC).", "r²SCAN single point (32 atoms, 480 k-points, spin-polarised): 75 min on 16 vCPUs (AMD EPYC).", "Together these used 26 vCPU-hours."]}}